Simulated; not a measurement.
{"formula": "Rb2AgCdF6", "space_group": "I4/mmm", "property": "orbital make-up of the electronic states", "method": {"name": "r²SCAN, with Löwdin's projections of the states", "program": "our DFT code", "known_error": "In our tests on 61 crystals, our DFT code and VASP agreed within 0.05 eV on a centre and 1 point on a share nine times in ten, but another choice of orbitals often changes a share by 10 to 60% of itself, and typically moves a centre by 0.1 eV, or by 0.3 for an early metal's d and 0.7 for a metal's p."}, "notes": ["Our DFT code projects the states on free atoms' orbitals, made orthogonal by Löwdin's method, and our own script averages over energy, so counts and shares are approximate.", "A shell's centre is the mean energy of the middle 80% of its filled states, over all its element's atoms, and its marks are the means around their 10% and 90% points. Its count includes its share of the bonds, so a formally empty shell has one too.", "What a shell has below the lowest energy that is counted, as in the 2s bands of N, O and F, is left out, so its count can be short.", "In our tests against measurement (in arXiv:1505.05245 and arXiv:2007.11150), r²SCAN put the d states of Zn and Cd 1.6 to 3.2 eV too high.", "Energies are from the valence-band top, and states are counted down to −12 eV, or −17 for Rb 4p and Cd 4d. A shell may have gaps between its marks, so its centre is a mean and needn't be a level. Weight in a distant band can pull a mark far out, and the centre too.", "The shares of the highest filled and the lowest empty state are means over any states that are degenerate with them. Those within 0.3 eV can differ, since a flatter band nearby can outweigh that state.", "The rest of the states lies in shells that aren't named, such as most elements' outer s, or in no orbital, as between the atoms. Most metals' empty p shells aren't projected on, so their neighbours' counts and shares take in part of that weight.", "These states are calculated without spin–orbit coupling, which would split Rb 4p.", "The remaining notes are on the crystal's structure and ground state.", "r²SCAN can choose the wrong magnetic order, or give one to a crystal that really has none."], "caution": "The crystal's structure or ground state is in some doubt; see the notes after the results.", "structure": {"cell": {"a": 6.117, "c": 9.185}, "sites": [["Rb", "4d", 0, 0.5, 0.25], ["Ag", "2a", 0, 0, 0], ["Cd", "2b", 0, 0, 0.5], ["F", "4e", 0, 0, 0.2659], ["F", "8h", 0.2432, 0.2432, 0]], "relaxed_in": "r²SCAN", "starting_structure": "a calculated one from the Alexandria database"}, "values": {"filled_shells": {"Rb 4p": {"electrons_per_atom": 6.0, "centre_eV": -9.1, "lower_mark_eV": -9.2, "upper_mark_eV": -9.0}, "Ag 4d": {"electrons_per_atom": 9.3, "centre_eV": -2.75, "lower_mark_eV": -5.0, "upper_mark_eV": -0.9}, "Cd 4d": {"electrons_per_atom": 9.9, "centre_eV": -6.32, "lower_mark_eV": -7.1, "upper_mark_eV": -3.6}, "F 2p": {"electrons_per_atom": 5.8, "centre_eV": -3.16, "lower_mark_eV": -5.4, "upper_mark_eV": -1.9}}, "shares_within_0.3_eV_of_the_valence_band_top_percent": {"F 2p": 50, "Ag 4d": 42, "Cd 4d": 6, "the rest": 2}, "shares_within_0.3_eV_of_the_conduction_band_bottom_percent": {"Ag 4d": 57, "F 2p": 37, "Cd 4d": 2, "the rest": 4}, "shares_of_the_highest_filled_state_percent": {"F 2p": 51, "Ag 4d": 40, "Cd 4d": 7, "the rest": 2}, "shares_of_the_lowest_empty_state_percent": {"Ag 4d": 63, "F 2p": 34, "the rest": 3}}, "ground_state": {"method": "r²SCAN", "program": "our DFT code", "energy_above_hull_meV_per_atom": 26, "magnetic_order": "antiferromagnetic"}, "notes_on_the_results": {"notes": ["The highest energy at which Rb 4p holds most of the states is −8.92 eV, and the next band begins 1.55 eV above that.", "The remaining notes are on the crystal's structure and ground state.", "Without a U, the gap in r²SCAN of a compound with moments on an open d shell can be several times too narrow."]}, "run_times": {"this_property": ["Our DFT code, r²SCAN single point with density of states (20 atoms, 100 k-points, 567-point k-mesh for the density of states, spin-polarised): 41 s on 16 vCPUs (Intel Xeon)."]}}